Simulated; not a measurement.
{"step": "RhCp(CO)2* → Rh(CO)2* + (Cp)*", "covered_by": "O*, 14 in the cell, or 7.9 a nm²", "abbreviations": {"Cp": "cyclopentadienyl, C5H5"}, "face": "Rh(211)", "about": "Part of a network of reactions for the thermal atomic layer deposition of Rh on itself. The slab was cut from the crystal at rev-vdW-DF2's lattice (a = 3.811 Å), and is 8.4 Å thick, with its lowest 50% of atoms held. It has (111) terraces three atoms wide, between (100) steps. In rev-vdW-DF2's tests of this slab with Cl, CO and an adatom, a finer k-mesh than the energies' moved an energy of adsorption by up to 0.02 eV (1.3%), a wider cell (where the site was the same) by 0.006 eV (0.4%), and more held layers by 0.03 eV (1.7%), where the percentages are of those energies' mean size. The clean slab has no moment in rev-vdW-DF2, but r²SCAN+rVV10 has a magnetic state that is 2 meV an atom lower, which isn't used.", "method": "Plane-wave PAW DFT in our DFT code. rev-vdW-DF2 made the structures and vibrations, from starts that learned potentials proposed, and r²SCAN+rVV10, optB88-vdW and RPBE are single points on those structures. optB88-vdW is close kin to rev-vdW-DF2, so their agreement shows little. RPBE has no dispersion, so it binds large fragments too weakly, to the slab and to each other. A star marks what is adsorbed. Energies are electronic, with no zero-point energy unless they say so. PET-MAD ran with D3 dispersion. The slab is Rh120, with its lowest 60 atoms held, in a cell of 1.78 nm² by 25 Å, with a dipole correction. Its k-mesh is 2×2 shifted for structures and 2×2 shifted for energies, which are extrapolated from a Gaussian smearing of 0.2 eV. Each energy had a search for lower electronic states. rev-vdW-DF2's also tested for a magnet, and the other methods have spin only where it found one. In a bond or a structure the slab's atoms are marked (s) and the layer's (l), and z is from the slab's highest atom under the layer alone. Atoms count as bonded within 1.22 times the sum of their covalent radii plus 0.1 Å, and hollows of different stacking aren't told apart. Wavenumbers are with the slab held still, so by the reduced mass the stretch of a bond to one of its atoms is too low, by up to about half where that atom is much the lighter. The layer is held still too, so the stretch of a heavy atom's bond to one of its light atoms can be several times too low. The layer's copies are spectators, and whatever the equation names is added to them. Every structure has that same count, which stay whole on the slab but are arranged anew, and its energy is taken against the layer alone, as its own search arranged it, which needn't be the lowest way. What is added can squeeze the spectators into the rest of a small cell, which can cost more than on a wide face at this coverage. Only a metal atom that is added, bare or in a complex, may bond to spectators, and not if one of its ligands is their like. Any other bond to one counts as another species, and so as another step. Whether such a layer would form, or last at a process's temperature, isn't tested here. Each reactant and product is at its lowest found, in a cell of its own with the whole layer. But RhCp(CO)2* was sought by landing the free molecule, so a lower form may lie behind a barrier. A path may pass through such a form, and the values still count from the given one.", "the_layer_alone_in_rev-vdW-DF2": {"copies_by_their_bonds": {"O to 3 Rh": 13, "O to 2 Rh": 1}}, "search": "The learned potential PET-MAD began 32 scans, tried tops in 80 further arrangements of the spectators, and refined the lowest. DFT tried 2 of its lowest paths, and a lower one may exist. Moves between sites, of the spectators too, are taken to be faster than the step.", "known_errors": ["Against 15 barriers of small molecules on Ru, Rh, Ir and NiAl, derived from measurements (three are those of functionals that match molecular beams, one of them RPBE), the mean absolute error was 0.41 eV (46% of the mean size) in rev-vdW-DF2, 0.50 (55%) in r²SCAN+rVV10, 0.35 (39%) in optB88-vdW and 0.16 (18%) in RPBE. On average rev-vdW-DF2 put the 7 from the gas 0.56 eV (77%) too low, the 5 splittings on the surface 0.29 eV (31%) too low and the 3 recombinations 0.28 eV (22%) too high. In rev-vdW-DF2, 29 differences between them of over 0.2 eV (0.87 on average) were 58% off, and 86% had the right sign. So rev-vdW-DF2 missed our pass mark (0.2 eV and 25%, with differences under 50% off and 85% right in sign). RPBE met it. Trends between faces are barely tested. No measured case had a halogen, a precursor or a large ligand, or was on Mo or a silicide.", "In all 26 whole reactions that were checked against tabulated enthalpies (of metal halides, carbonyls and RuO₄), all four methods put the way from the gaseous precursor to the film too far uphill, by a mean 1.6 to 1.9 eV a molecule (47% to 57% of the mean size). Their spread doesn't show this error, and how it's shared among the steps is unknown.", "That check is of clean faces. Among spectators only two values were checked, water's binding among O on Ru and CO's barrier to burning among O on Rh (with 0.44 of a layer, against the measured 0.5), and the mean absolute error was 0.18 eV (20% of the mean size) in rev-vdW-DF2, 0.33 (37%) in r²SCAN+rVV10, 0.18 (21%) in optB88-vdW and 0.27 (30%) in RPBE. These are too few for a pass.", "A lower arrangement may exist. A fragment that is no step's reactant has seldom had such a start.", "Of 161 random states and tops on covered faces, a search twice as long from another seed found one lower by over 0.1 eV for 29 (18%), by 1.12 eV at most, and only a higher one for 25. It found one for 1 of the 2 that had none.", "In 14 random cases with no spin in the narrower cells, VASP's r²SCAN+rVV10 gave the saddles' heights over their two ends within 0.008 eV of this program's on average (1.0% of their mean size), and 0.04 eV at worst."], "outcome": "The top is a saddle that was converged on DFT's forces, with a negative curvature along its mode. DFT relaxations from its two sides gave the structures before and after it. Those could stop at 0.05 eV/Å, so either may be a shelf and no true minimum.", "top_above_the_reactants_eV": {"covered": {"rev-vdW-DF2": 0.6, "r²SCAN+rVV10": 0.69, "optB88-vdW": 0.44, "RPBE": 0.7, "range": "0.26 eV, 43% of their mean size (0.25 eV without RPBE)"}, "clean": {"rev-vdW-DF2": 0.31, "r²SCAN+rVV10": 0.36, "optB88-vdW": 0.23, "RPBE": 0.14}}, "top_above_the_free_molecule_eV": {"covered": {"rev-vdW-DF2": -1.53, "r²SCAN+rVV10": -2.17, "optB88-vdW": -1.56, "RPBE": 1.14, "range": "3.31 eV, 207% of their mean size (0.64 eV without RPBE)", "signs": "differ, but only by RPBE's"}, "clean": {"rev-vdW-DF2": -4.49, "r²SCAN+rVV10": -5.01, "optB88-vdW": -4.41, "RPBE": -2.43}}, "rise_of_the_top_from_the_clean_face_eV": {"rev-vdW-DF2": 2.96, "r²SCAN+rVV10": 2.85, "optB88-vdW": 2.85, "RPBE": 3.57, "range": "0.72 eV, 24% of their mean size (0.11 eV without RPBE)", "signs": "agree"}, "entrance": "PET-MAD pressed the molecule through the layer onto the slab and lifted it off in several ways, and DFT relaxed only the highest point of the lowest one or two, with the height of its centre held and springs that keep its bonds from stretching far, which can raise it. A point whose layer then moved by over 0.8 Å is passed over, so the easiest way in may be lower. It lay 3.3 Å from the slab, and at -0.62 eV against the free molecule in rev-vdW-DF2. So no clear barrier over the gas was seen, but the potential may hide one further in. The layer moved by up to 0.3 Å in that relaxation, so a point further in may lie higher.", "rates": {"about": "By transition-state theory, at kT/h over the highest in free energy of the top and the two sides, with no tunnelling, diffusion or count of equivalent paths. Where two fragments meet, a constant is per site, and is to be multiplied by both coverages. The adsorbate's atoms vibrate harmonically on a rigid slab, with imaginary modes and those under 50 cm⁻¹ raised to that, which understates the entropy of what is loosely bound. They leave out the layer's own vibrations and the entropy of its arrangements. The products apart have no energy here, so no rise to them is counted.", "°C": [200, 300, 400], "forward": {"rev-vdW-DF2_zero_point_change_to_the_top_eV": 0.04, "rev-vdW-DF2_prefactor_over_the_top_at_300_°C_per_s": "1.7e+13", "log10_rate_constant_per_s": {"rev-vdW-DF2": [6.4, 7.6, 8.5], "r²SCAN+rVV10": [5.5, 6.9, 7.8], "optB88-vdW": [8.1, 9.0, 9.7], "RPBE": [5.3, 6.7, 7.7], "range": [2.8, 2.3, 2.0], "range_without_RPBE": [2.6, 2.1, 1.9]}}, "from_the_gas": {"about": "Of an ideal gas that is trapped at every collision, and then either leaves or takes this step, on 15 sites a nm². It assumes a free way to where the path begins, which may be a ready hole in the layer, so the real chance may be orders of magnitude lower.", "collisions_per_site_and_s_at_10_Pa": [5400.0, 4900.0, 4500.0], "log10_chance_per_collision_if_the_way_in_is_free": {"rev-vdW-DF2": [0.0, 0.0, 0.0], "r²SCAN+rVV10": [0.0, 0.0, 0.0], "optB88-vdW": [0.0, 0.0, 0.0], "RPBE": [-18.6, -16.4, -14.8], "range": [18.6, 16.4, 14.8], "range_without_RPBE": [0.0, 0.0, 0.0]}}}, "in_rev-vdW-DF2": {"apart": {"RhCp(CO)2*": "Rh to 5 Rh; C to 1 Rh (×7)"}, "along_the_path": {"before": {"eV_against_the_top_on_the_structures_mesh": -0.58, "parting_Rh1–C2_Å": 2.19, "bonded": "Rh to 5 Rh; C to 1 Rh (×4)"}, "top": {"eV_against_the_top_on_the_structures_mesh": 0.0, "parting_Rh1–C2_Å": 2.92, "bonded": "Rh to 6 Rh; C to 1 Rh (×5)"}, "after": {"eV_against_the_top_on_the_structures_mesh": -0.02, "parting_Rh1–C2_Å": 3.12, "bonded": "Rh to 5 Rh; C to 1 Rh (×5)"}}, "at_the_top": {"bonds_to_the_slab_Å": {"Rh1–Rh(s)": [2.56, 2.61, 2.62, 2.95, 2.97, 3.04], "C2–Rh(s)": [2.32], "C6–Rh(s)": [2.29], "C8–Rh(s)": [2.14], "C10–Rh(s)": [2.17], "C14–Rh(s)": [2.08]}, "own_bonds_Å": {"C2–C4": 1.43, "C4–C6": 1.42, "C6–C8": 1.45, "C2–C10": 1.44, "C8–C10": 1.46, "Rh1–C12": 1.86, "C12–O13": 1.15, "Rh1–C14": 1.97, "C14–O15": 1.18}, "bader_charge_e": 0.05, "bader_charges_e": {"Rh1": 0.27, "C2": -0.09, "C4": -0.0, "C6": -0.07, "C8": -0.07, "C10": -0.07, "C12": 0.96, "O13": -1.09, "C14": 0.84, "O15": -1.09}, "work_function_eV": {"the_layer_alone": 5.82, "with_it": 5.34}, "wavenumbers_cm-1": "41i 52 63 83 93 102 144 156 160 172 200 275 317 344 356 375 435 454 470 549 585 754 769 788 798 866 885 903 977 985 1041 1049 1070 1241 1311 1315 1376 1391 1820 1982 3078 3110 3119 3124 3148", "to_the_nearest_spectators_Å": ["C8–O(l) 2.59", "C10–O(l) 2.66", "C4–O(l) 2.85"], "structure_Å": "Rh1 0.00 0.00 0.61; C2 -1.62 1.88 2.15; H3 -1.03 1.05 2.54; C4 -1.12 3.22 2.03; H5 -0.07 3.50 2.00; C6 -2.22 4.12 2.01; H7 -2.13 5.19 2.15; C8 -3.43 3.34 2.08; H9 -4.39 3.70 2.45; C10 -3.05 1.94 2.13; H11 -3.71 1.15 2.51; C12 -0.02 -1.29 1.96; O13 0.06 -2.11 2.76; C14 1.49 1.15 1.19; O15 1.97 1.59 2.16; Rh(s) -0.14 -0.70 -1.85; Rh(s) -0.65 1.91 -1.67; Rh(s) 2.23 -1.41 -0.77; Rh(s) 1.79 1.20 -0.87; Rh(s) -2.56 1.37 0.09; Rh(s) -2.09 -1.33 -0.20; Rh(s) -3.33 3.91 0.02; O(l) -4.74 5.13 0.73; O(l) -3.48 -0.28 0.71; O(l) -0.25 4.94 -0.07"}}, "notes": ["The clean face's top is no saddle.", "In RPBE the reactant lies above the free molecule at this structure, so barriers and rates from that state mean little there."], "doubts": ["Some of these results are doubtful; see the notes after them."], "notes_on_the_results": {"doubts": ["RhCp(CO)2* has a ring that lies on the surface, and holds its Rh by only one carbon, so it's well on the way to splitting.", "RhCp(CO)2* on the clean face is 0.55 eV higher in rev-vdW-DF2 in the lowest pose found with no bond past the usual limit.", "On PET-MAD 20 of 112 starts of RhCp(CO)2* on the clean face broke up, so it may split as it lands. Its state is only the lowest that stayed whole."]}, "run_times": ["a search for a fragment's layers with the learned potential PET-MAD (160 atoms): 5,590 s on 16 vCPUs (Intel Xeon).", "anneals by molecular dynamics, and relaxations with a learned potential, and not DFT (134 atoms): 45 s on one shared H100.", "relaxations with a learned potential, and not DFT (134 atoms): 1 s on one shared H100.", "rev-vdW-DF2 relaxation of a slab in our DFT code, 5 runs (134 atoms): 206 to 1,100 s each on 16 vCPUs (AMD EPYC, Intel Xeon).", "rev-vdW-DF2 single point on a slab in our DFT code, with a search for lower electronic states, 4 runs (134 to 149 atoms): 62 to 1,194 s each on 16 vCPUs (AMD EPYC, Intel Xeon).", "a search for a fragment's poses with the learned potential PET-MAD (135 atoms): 2,460 s on 16 vCPUs (AMD EPYC).", "a search for a step's saddles with the learned potential PET-MAD, 2 runs (135 to 149 atoms): 1,423 to 2,902 s each on 16 vCPUs (AMD EPYC).", "a search for a fragment's poses among spectators with the learned potential PET-MAD (149 atoms): 2,529 s on 16 vCPUs (Intel Xeon).", "rev-vdW-DF2 search for a saddle and its ends in our DFT code, with the learned potential PET-MAD choosing the steps (149 atoms): 2,167 s on 16 vCPUs (AMD EPYC).", "r²SCAN+rVV10 single point on a slab in our DFT code, with a search for lower electronic states, 2 runs (134 to 149 atoms): 317 to 736 s each on 16 vCPUs (AMD EPYC, Intel Xeon).", "optB88-vdW single point on a slab in our DFT code, with a search for lower electronic states, 2 runs (134 to 149 atoms): 95 to 213 s each on 16 vCPUs (AMD EPYC, Intel Xeon).", "RPBE single point on a slab in our DFT code, with a search for lower electronic states, 2 runs (134 to 149 atoms): 96 to 104 s each on 16 vCPUs (AMD EPYC).", "rev-vdW-DF2 force constants of an adsorbate by finite differences in our DFT code, 3 runs (149 atoms): 1,399 to 3,630 s each on 16 vCPUs (AMD EPYC, Intel Xeon)."]}